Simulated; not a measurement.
{"formula": "Cr2MnFe", "space_group": "F-43m", "property": "plasma frequency and Fermi velocity", "method": {"name": "r²SCAN", "program": "The DFT code and BoltzTraP2 26.3.1", "known_error": "In our tests on 28 metals, its plasma frequencies missed the measured ones by 13% in the median and were mostly too high, most of all in the magnets Fe and FeSn, at 1.7 and 2.6 times the measured."}, "notes": ["BoltzTraP2 interpolated the bands from 328 irreducible k-points. The sums over the Fermi surface are at 300 K, without spin–orbit coupling. The plasma frequency is Drude's, unscreened. All electrons are taken to have one mean free path λ, which isn't calculated. Correlations that make electrons heavier are left out.", "These are the figures of the magnetic order that is given, and can change much with that order.", "The remaining notes are on the crystal's structure and ground state.", "r²SCAN puts the magnetic metals Cr, Fe and Co too low in energy beside many of their compounds, so one that has been made can seem unstable, most of all where that element is among its competing phases.", "r²SCAN can give a metal moments that are too large, or that the real one lacks, and can choose the wrong order.", "r²SCAN's large moments on Cr made several metals' volumes over 5% too large in our tests."], "structure": {"cell": {"a": 5.859}, "sites": [["Cr", "4a", 0, 0, 0], ["Cr", "4c", 0.25, 0.25, 0.25], ["Mn", "4b", 0.5, 0.5, 0.5], ["Fe", "4d", 0.75, 0.75, 0.75]], "relaxed_in": "r²SCAN", "starting_structure": "a calculated one from the Open Quantum Materials Database"}, "values": {"plasma_frequency_eV": 2.02, "rms_fermi_velocity_1e5_m_per_s": 1.63, "resistivity_times_mean_free_path_1e-16_ohm_m2": 21.8, "spin_polarisation_of_current_percent": 82}, "ground_state": {"method": "r²SCAN", "program": "dft", "energy_above_hull_meV_per_atom": 175, "magnetic_order": "ferrimagnetic"}, "notes_on_the_results": {"notes": ["The mean plasma frequency is 1.92 eV for the majority spin and 0.61 eV for the minority spin, which add in squares. In these sums the two spins have 0.72 and 0.02 states per eV and atom, with root-mean-square velocities of 1.57 and 3.33 × 10⁵ m/s. With one relaxation time, the current's spin polarisation is 82%, in favour of the majority spin."]}, "run_times": {"this_property": ["r²SCAN single point with band energies, 5 runs (4 atoms, 16×16×16 k-mesh, spin-polarised): from 34 s (bands at 56 k-points) to 59 s (bands at 320 k-points) on 4 vCPUs (Intel Xeon), summing to 3.7 min.", "BoltzTraP2, band interpolation and Boltzmann transport, 3 runs (4 atoms, 9 bands): from 5 s (56 irreducible k-points) to 7 s (328 irreducible k-points) on 4 vCPUs (AMD EPYC), summing to 17 s.", "Together these used 16 vCPU-minutes."]}}